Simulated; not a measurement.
{"film": "amorphous InGaZnO₄ of low density (5.53 g/cm³)", "defect": "one added H", "method": "Plane-wave PAW DFT in VASP 6.6.1, with the potentials In_d, Ga_d_GW, Zn, O and H, at 450 eV, in a periodic amorphous cell of about 72 metal atoms, made self-consistent at the one k-point (¼, ¼, ¼). Each run begins with a rough one in PBEsol, which in a charged cell gives a BRMIX warning, as it starts from neutral atoms. Every run is a single point at a structure that r²SCAN relaxed in our DFT code, in a cell that a learned potential had quenched. A defect's structure is a minimum from a search about one site. It needn't be the lowest there, nor its charge the stable one. The cell has one defect for about 100 O, and a uniform background cancels any charge. Its O are matched to the perfect film's by the least movement, which also names any vacant site, and a distance from the defect is from the nearest of that site and its H. r²SCAN and LAK are meta-GGAs, and HSE06 is a screened hybrid. A quadrupole coupling, as NMR sees it, is C_Q = eQV_zz/h, where V_zz is the largest principal value in size of the electric field gradient at the nucleus, with the atoms at rest and no spin. η is that tensor's asymmetry, from 0 to 1, and near 1 the sign of C_Q means little. Q is 2.85783 for ²H, −25.58 for ¹⁷O, 772 for ¹¹⁵In, 107 for ⁷¹Ga and 122 for ⁶⁷Zn, in mb (Pyykkö, Mol. Phys. 116, 1328, 2018), the last good to 8%. The cores are frozen, so their polarisation is left out. The atoms described are any H, any hydroxyl's O, the nearest metal to any H on metal and, where electrons are trapped, the nearby metal or pair of metals whose spheres gain most s electrons in r²SCAN. Beside an H, those must also match the metals that hold the electrons in our DFT code. If that leaves no O or no metal, the most changed one is added, which is that within 4 Å whose 1s level the defect moves most, up or down. In, Ga and Zn count as bonded to O within 2.65, 2.35 and 2.5 Å, and to H within 2.45, 2.2 and 2.25, and H to O within 1.3.", "film's_making": "The film is modelled by 8 cubic, periodic and stoichiometric cells of 168 atoms, with no surface and no hydrogen of their own. A learned potential cooled each from a melt, at 10 K/ps from 1,900 to 700 K, in a swollen box that it then released, which left it less dense, with wider voids. r²SCAN relaxed the cells to zero pressure, though a cube keeps a shear stress of about 1 GPa, and aged them: it put a vacancy (neutral, and +2) or a proton at each O, or a hydride beside each metal atom, relaxed, undid that and relaxed again, and kept any form that was over 0.04 eV lower with no O–O or metal–metal bond. A wider search can still find lower ones. A sputtered or ALD film isn't made so, and its structure may differ.", "known_errors": "Against PySCF's r²SCAN with all electrons in 11 small molecules, the gradients at In, Ga and Zn were on average 10 to 12% too small with the usual potentials, and 2 to 4% with semicore ones, which free the next s and p shells. With either they were about 4% too small at O, and 3% too large at H. In four cells of amorphous InGaZnO₄, semicore potentials raised In's by 10%, Ga's by 9% and Zn's by 4%. No value here is corrected for that. In five defects' cells with the usual potentials, a cutoff of 600 eV or four k-points moved an element's in r²SCAN by under 1% on average. No larger cell was tried, and no second code has repeated a film.", "lab_check": "Against seven measured couplings of Zn, Ga and O in crystalline oxides and hydroxides, r²SCAN's median miss was 20%, which misses our bar of 15%, LAK's 20% and HSE06's 18%. r²SCAN's were 20 to 26% too small at three Ga, 43% at the one Zn, and up to 17% too large at three O. With semicore potentials, which we tried afterwards, its median miss was 18%. We found none at In or H, or in a film.", "series": "Quadrupole couplings: added H atoms in amorphous InGaZnO₄ of low density (5.53 g/cm³)", "cell": {"name": "cell 1, site 158", "atoms_with_no_defect": "In24 Ga24 Zn24 O96", "side_Å": 13.11, "film's_density_g/cm³": 5.53}, "charge": "−1", "hydrogen_is": "a hydroxyl", "atoms_within_4_Å_of_the_defect_or_described_below,_by_their_numbers_in_this_cell,_xyz_in_Å": "H 168: 0.00 0.00 0.00; O 125: -0.74 0.09 -0.62; O 158: 1.26 -1.17 0.89; In 11: -1.88 -1.68 -0.46; In 20: -0.07 -0.15 -2.74; In 17: 2.09 -1.67 -1.24; Ga 38: 0.42 -2.40 1.97; O 157: -2.98 -0.67 1.14; In 23: 2.94 -0.09 1.55; O 136: -1.20 -2.93 1.19; O 160: 2.19 2.43 -0.93; O 108: -2.15 -0.92 -2.70; O 156: 0.25 1.95 -3.09; O 100: 3.65 -0.21 -0.45; O 122: 2.52 2.04 1.80; Ga 33: 1.74 3.25 0.66; O 132: -0.53 -1.73 3.43", "about_this_form": ["Its H is bonded as at charge +1, and metals nearby trap the two further electrons. Except in Ga-rich films with no In, such forms nearly always lie over their site's form at +1 in HSE06, even with the Fermi level at the conduction edge."], "nuclei": [{"nucleus": "²H of atom 168", "is": "a hydroxyl's H", "neighbours_(and_how_many_O_each_metal_has)": "nearest O at 0.974 and 1.94 Å; its O has In at 2.10 Å (6 O), In at 2.23 Å (4 O)", "C_Q_MHz": {"r²SCAN": 0.268, "LAK": 0.268, "HSE06": 0.27}, "η": {"r²SCAN": 0.04, "LAK": 0.04, "HSE06": 0.05}}, {"nucleus": "¹⁷O of atom 125", "is": "a hydroxyl's O", "neighbours_(and_how_many_O_each_metal_has)": "In at 2.10 Å (6 O), In at 2.23 Å (4 O); H at 0.974 Å", "from_the_defect_Å": 0.97, "in_the_perfect_film": "In at 2.09 Å (5 O), In at 2.10 Å (6 O), In at 2.17 Å (6 O)", "moved_from_there_Å": 1.71, "in_the_perfect_film_in_r²SCAN": {"C_Q_MHz": 5.92, "η": 0.12}, "C_Q_MHz": {"r²SCAN": -5.68, "LAK": -5.89, "HSE06": 5.84}, "η": {"r²SCAN": 0.98, "LAK": 0.9, "HSE06": 0.97}}, {"nucleus": "¹¹⁵In of atom 17", "is": "a metal with a share of the trapped electrons", "neighbours": "O at 2.22, 2.28, 2.34, 2.40 and 2.43 Å; nearest metal In at 3.03 Å", "from_the_defect_Å": 2.95, "in_the_perfect_film": "O at 2.10, 2.19, 2.20, 2.25, 2.27 and 2.38 Å; nearest metal Ga at 2.98 Å", "moved_from_there_Å": 0.22, "s_electrons_gained_in_r²SCAN": 0.15, "in_the_perfect_film_in_r²SCAN": {"C_Q_MHz": -161, "η": 0.83}, "C_Q_MHz": {"r²SCAN": -266, "LAK": -280, "HSE06": -287}, "η": {"r²SCAN": 0.39, "LAK": 0.36, "HSE06": 0.38}}, {"nucleus": "¹¹⁵In of atom 20", "is": "a metal with a share of the trapped electrons", "neighbours": "O at 2.16, 2.22, 2.23 and 2.26 Å; nearest metal Zn at 2.95 Å", "from_the_defect_Å": 2.74, "in_the_perfect_film": "O at 2.09, 2.09, 2.12, 2.13 and 2.29 Å; nearest metal Zn at 3.00 Å", "moved_from_there_Å": 0.68, "s_electrons_gained_in_r²SCAN": 0.07, "in_the_perfect_film_in_r²SCAN": {"C_Q_MHz": -261, "η": 0.98}, "C_Q_MHz": {"r²SCAN": 145, "LAK": 149, "HSE06": 157}, "η": {"r²SCAN": 0.66, "LAK": 0.52, "HSE06": 0.57}}], "other_atoms_within_4_Å": {"columns": "the atom (and its neighbours), its distance from the defect in Å, C_Q in MHz in the perfect film in r²SCAN, the same here in r²SCAN, LAK and HSE06, and η here in r²SCAN", "rows": ["O 158 (In2Ga) 1.94 4.66 4.14 3.84 4.30 0.66", "In 11 (6 O) 2.56 -155 -158 -155 -167 0.77", "Ga 38 (4 O) 3.13 16.8 15.8 15.8 16.5 0.58", "O 157 (In2Ga) 3.26 5.22 4.34 -4.09 4.46 0.98", "In 23 (5 O) 3.33 -182 -192 -190 -203 0.74", "O 136 (In3Ga) 3.39 3.21 3.26 3.04 3.38 0.47", "O 160 (InGaZn) 3.40 -5.04 -5.11 -4.87 -5.33 0.78", "O 108 (In4) 3.57 2.40 3.78 3.44 3.96 0.41", "O 156 (In2Zn2) 3.66 3.24 3.46 3.22 3.68 0.17", "O 100 (In3Zn) 3.69 2.93 2.04 1.91 2.23 0.61", "O 122 (InGa2Zn) 3.71 -2.98 -3.03 -2.87 -3.16 0.42", "Ga 33 (4 O) 3.74 -22.5 -22.9 -23.0 -24.1 0.47", "O 132 (InGa2) 3.88 5.12 5.06 4.64 5.29 0.82"]}, "run_times": ["r²SCAN ground state, with core levels and field gradients, in VASP, 2 runs (168 to 169 atoms): 554 to 1,008 s each on 16 vCPUs (AMD EPYC, Intel Xeon).", "LAK ground state, with core levels and field gradients, in VASP (169 atoms): 521 s on 16 vCPUs (AMD EPYC).", "HSE06 ground state, with core levels and field gradients, in VASP (169 atoms): 2,786 s on 16 vCPUs (Intel Xeon)."]}